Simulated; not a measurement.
{"material": "amorphous Al₃O₃N", "defect": "N in place of O", "method": "These results are calculated by density functional theory, in the hybrid HSE06 unless a key names another functional. The film is modelled by 6 periodic cells, with no surface, which were chosen from 12 for a low energy and a wide gap. First the learned potential PET-MAD-S 1.6 quenched them from the melt at about 60 K/ps, with springs to keep hot anions from pairing. r²SCAN then aged each by keeping whichever of over 100 local disturbances lowered it, and r²SCAN+rVV10 relaxed it to zero stress. Plain r²SCAN then relaxed its atoms once more. Each site is a random O atom of a cell. The film only relaxes about the defect, and isn't melted or annealed with it, so an impurity that was there during growth may be bonded otherwise. Our plane-wave PAW DFT code relaxed each charge at fixed volume and spin, first in r²SCAN (500 eV) from distorted starts and from the neighbouring charges' structures, and then in HSE06 (450 eV) from the best of those, at the k-point (¼, ¼, ¼), with Γ too for the band edges. Spin–orbit coupling and zero-point motion are left out. Charged cells have Kumagai and Oba's correction, and vertical levels that of Gake et al., both in our own code, with the film's dielectric constants from perturbation theory in r²SCAN, at Γ in one to three of its cells.", "known_error": "In our tests, mostly on vacancies, H and main-group guests in oxides and nitrides, a site's thermodynamic level in HSE06 moved by 0.05 eV in VASP at the same structures (root mean square), by 0.2 in a cell four times as large, and by 0.2 with 60% more starts, which moved a mean of six sites by 0.1. Most hardly moved, and a few by 1 eV or more. Those starts moved HSE06's vertical levels by 0.4 eV, and formation energies in both HSE06 and r²SCAN by 0.2, apart from two sites in Si₃N₄. Where we compared them, HSE06's gaps of such cells lay from about 1.5 eV under measured ones (SiO₂ and AlN) to about 1 over (Nb₂O₅), so whether a level near an edge is in a real film's gap isn't settled.", "check_against_measurements": "We found no measured level of an identified defect in an amorphous nitride. In HSE06, eleven vertical levels in amorphous oxides were 0.9 eV from measured absorption, photoemission and detrapping energies (root mean square), which misses our bar of 0.6, though an absorption also has the attraction that these leave out. The error in a change was 1.2 eV, against 2.1 for predicting none. HSE06's thermodynamic levels in two silicate glasses failed against redox potentials in melts: under 80% of pairs were in order, and changes were worse than predicting none. A melt compensates each charge and these cells don't, and the errors follow the defect's charge, by about 1 eV for each unit.", "definitions": "A level is the Fermi level at which two relaxed charges are equal in energy, whatever barrier lies between them. A vertical level keeps the atoms of its first charge, and has no attraction between electron and hole. Each method's edges are its own highest filled and lowest empty levels of the same cell with nothing added. They can be tail states, and they and the film's own traps can lie on the miscoordinated atoms that a fast quench leaves. U is the level at which a charge gains an electron less that at which it loses one. It is given only at sites where every carrier is on or beside the defect, so its mean needn't be the difference of the mean levels. A carrier counts as spread if under about half of it lies in a sphere of 15 atoms' volume. So small a cell can't hold a shallow, hydrogen-like state. A state with no unpaired electron is spin-restricted. Each method has its own state of each charge, which is the lowest that it found, except that one with a spread carrier has to be 0.7 eV lower to count, and one with a carrier trapped elsewhere 0.5 eV. Charges that weren't tried can be lower, as the film itself can trap further carriers. A bond is any contact within 0.45 Å of the covalent radii's sum that no third atom bridges at over 80°. Formation energies have the Fermi level at the method's own valence edge, and exchange atoms with N₂ molecules and O₂ molecules. They leave out what the glass itself gained, where undoing the defect shows a gain. An atom's spin or share is that in its Voronoi cell.", "charges_tried": ["+1", "0", "−1"], "site": "5 of 6", "place_angstrom": [7.52, 2.08, 5.53], "bonds_of_the_O_that_was_there_in_r2scan": "Al at 1.73, Al at 1.76 Å", "the_host_cells_atoms_by_number_of_bonds_in_r2scan": {"Al": {"4": 36, "5": 11, "6": 1}, "N": {"3": 1, "4": 15}, "O": {"2": 4, "3": 42, "4": 2}}, "structure_before_relaxing_made_from_the_r2scan_host": {"lattice_angstrom": [[10.747, 0.063, -0.013], [0.063, 10.607, -0.083], [-0.013, -0.084, 10.771]], "positions_angstrom": {"Al1": [4.97, 9.15, 8.51], "Al2": [7.06, 2.81, 0.68], "Al3": [4.66, 8.44, 1.82], "Al4": [0.0, 4.82, 3.97], "Al5": [1.04, 0.52, 3.96], "Al6": [10.38, 3.43, 6.96], "Al7": [1.44, 8.41, 1.84], "Al8": [4.09, 1.99, 5.47], "Al9": [0.85, 1.63, 9.69], "Al10": [5.42, 4.84, 6.06], "Al11": [10.29, 10.41, 0.1], "Al12": [6.52, 3.32, 3.67], "Al13": [8.09, 8.86, 5.52], "Al14": [4.03, 7.39, 6.82], "Al15": [5.73, 10.06, 4.16], "Al16": [8.5, 2.11, 8.92], "Al17": [7.48, 10.3, 1.66], "Al18": [2.21, 3.86, 5.64], "Al19": [1.38, 2.98, 1.75], "Al20": [2.85, 3.93, 10.62], "Al21": [6.45, 6.98, 9.17], "Al22": [5.55, 5.58, 1.44], "Al23": [3.93, 1.57, 8.52], "Al24": [3.11, 9.58, 5.5], "Al25": [1.36, 7.62, 8.22], "Al26": [2.93, 4.55, 7.99], "Al27": [8.13, 5.8, 4.82], "Al28": [8.09, 5.38, 10.43], "Al29": [6.74, 0.98, 6.61], "Al30": [8.04, 4.92, 7.69], "Al31": [2.77, 5.56, 2.85], "Al32": [5.24, 0.34, 0.28], "Al33": [8.39, 7.1, 2.32], "Al34": [9.85, 7.68, 10.35], "Al35": [8.19, 9.63, 8.49], "Al36": [1.31, 1.1, 6.67], "Al37": [2.24, 10.04, 9.14], "Al38": [3.59, 6.93, 9.96], "Al39": [9.07, 2.25, 4.69], "Al40": [5.78, 6.73, 4.04], "Al41": [5.72, 4.04, 9.25], "Al42": [9.47, 7.08, 7.56], "Al43": [1.74, 6.68, 5.58], "Al44": [10.71, 9.27, 6.23], "Al45": [2.51, 0.35, 1.35], "Al46": [9.08, 4.17, 2.27], "Al47": [4.35, 2.81, 2.24], "Al48": [9.7, 10.02, 3.06], "N49": [9.24, 5.75, 3.33], "N50": [5.91, 3.66, 1.81], "N51": [2.95, 3.99, 1.75], "N52": [4.0, 3.32, 9.25], "N53": [6.61, 4.83, 4.68], "N54": [4.24, -0.02, 9.52], "N55": [9.12, 3.63, 8.21], "N56": [8.16, 6.39, 8.83], "N57": [1.42, 10.25, 5.49], "N58": [4.75, 7.25, 8.58], "N59": [3.85, 3.96, 6.37], "N60": [9.0, 8.8, 7.11], "N61": [6.22, 5.45, 10.39], "N62": [1.72, 5.2, 4.48], "N63": [1.32, 0.25, -0.03], "N64": [2.1, 1.23, 8.31], "O65": [9.13, 9.28, 9.92], "O66": [1.01, 9.34, 7.9], "O67": [10.09, 1.07, 3.94], "O68": [2.93, 7.86, 5.21], "O69": [4.04, 9.2, 6.99], "O70": [0.74, 9.66, 2.88], "O71": [10.42, 1.7, 6.7], "O72": [3.06, 9.29, 1.68], "O73": [5.86, 9.45, 1.0], "O74": [5.13, 6.57, 5.79], "O75": [7.7, 0.71, 8.09], "O76": [1.78, 1.45, 2.58], "O77": [8.43, 8.83, 2.4], "O78": [6.71, 9.99, 5.69], "O79": [4.35, 7.02, 0.79], "O80": [6.93, 2.8, 9.66], "O81": [8.91, 5.81, 6.4], "O82": [6.84, 1.05, 0.6], "O83": [5.02, 1.48, 6.99], "O84": [0.05, 3.76, 2.51], "O85": [1.3, 4.02, 7.21], "O86": [2.51, 6.42, 7.27], "O87": [9.2, 0.27, 1.57], "O88": [2.66, 5.43, 9.67], "O89": [10.09, 3.72, 5.17], "O90": [0.35, 7.38, 6.38], "O91": [10.68, 6.99, 8.93], "O92": [6.71, 6.59, 2.32], "O93": [8.23, 2.95, 3.2], "O94": [8.49, 3.98, 0.65], "O95": [4.47, 5.87, 3.07], "O96": [2.22, 2.11, 5.33], "O97": [6.73, 0.32, 3.23], "O98": [5.18, 8.48, 3.53], "O99": [2.46, 8.22, 9.53], "O100": [0.21, 8.56, 0.61], "O101": [9.58, 9.32, 4.72], "O102": [4.84, 2.6, 3.97], "O103": [6.29, 4.57, 7.62], "O104": [1.75, 6.79, 2.25], "O105": [9.85, 1.3, 9.79], "O106": [1.32, 3.09, -0.06], "O107": [6.67, 8.85, 8.88], "O108": [7.43, 7.43, 4.73], "O109": [4.07, 1.28, 1.29], "O110": [8.97, 6.67, 0.65], "O111": [4.11, 0.18, 4.8], "N112": [7.52, 2.08, 5.53]}}, "gap_in_hse06_ev": 4.52, "gap_in_r2scan_ev": 3.7, "levels": [{"charges": "+1/0", "above_valence_edge_in_hse06_ev": 1.79, "below_conduction_edge_in_hse06_ev": 2.73, "above_valence_edge_in_r2scan_ev": 1.02}, {"charges": "0/−1", "above_valence_edge_in_hse06_ev": 1.63, "below_conduction_edge_in_hse06_ev": 2.89, "above_valence_edge_in_r2scan_ev": 1.14}, {"charges": "+1/−1", "above_valence_edge_in_hse06_ev": 1.71, "below_conduction_edge_in_hse06_ev": 2.81, "above_valence_edge_in_r2scan_ev": 1.08}], "vertical_levels": [{"from_charge": "0", "to_charge": "−1", "above_valence_edge_in_hse06_ev": 3.37, "below_conduction_edge_in_hse06_ev": 1.15}, {"from_charge": "−1", "to_charge": "0", "above_valence_edge_in_hse06_ev": 0.42, "below_conduction_edge_in_hse06_ev": 4.1}], "u_by_charge_in_hse06_ev": {"0": -0.16}, "states_in_hse06": [{"charge": "+1", "unpaired_electrons": 0, "carriers": "on or beside the defect", "lowest_of_the_charges_tried_at_fermi_levels": "below 1.71 eV", "formation_energy_in_hse06_ev": 3.17, "formation_energy_in_r2scan_ev": 3.86, "correction_included_in_hse06_ev": 0.23, "bonds_of_the_added_N": "N at 1.61, Al at 1.90, Al at 1.95, Al at 2.00 Å", "new_bonds_between_anions": ["N53–N112 at 1.61 Å"], "other_minima": [{"uncorrected_energy_over_this_in_hse06_ev": 1.02, "unpaired_electrons": 2, "carriers": "some trapped elsewhere in the film"}], "unpaired_electrons_tried_in_either_method": [0, 2], "starts": {"HSE06": 2, "r²SCAN": 17}, "largest_force_ev_per_angstrom": 0.038, "relaxed_positions_of_atoms_that_moved_over_0.15_angstrom": {"Al10": [5.46, 4.61, 6.13], "Al12": [6.61, 2.71, 3.61], "Al14": [4.15, 7.28, 6.78], "Al15": [5.73, 10.23, 4.12], "Al27": [8.16, 5.56, 4.91], "Al29": [6.73, 1.13, 6.58], "Al33": [8.33, 7.16, 2.45], "Al40": [5.7, 6.93, 4.0], "N53": [6.94, 4.01, 5.12], "O69": [4.19, 9.11, 6.91], "O71": [10.37, 1.77, 6.53], "O74": [5.21, 6.33, 5.7], "O77": [8.22, 8.93, 2.59], "O78": [6.86, 10.14, 5.53], "O93": [8.37, 2.85, 3.11], "O97": [6.59, 0.69, 3.17], "O101": [9.64, 9.18, 4.7], "O108": [7.38, 7.26, 4.8], "O110": [8.88, 6.78, 0.75], "N112": [7.39, 2.5, 5.44]}}, {"charge": "0", "unpaired_electrons": 1, "carriers": "on or beside the defect", "formation_energy_in_hse06_ev": 4.97, "formation_energy_in_r2scan_ev": 4.88, "bonds_of_the_added_N": "Al at 1.85, Al at 1.90, Al at 2.08 Å", "atoms_with_most_spin": [{"atom": "N112", "spin": 0.84}], "unpaired_electrons_tried_in_either_method": [1], "starts": {"HSE06": 1, "r²SCAN": 18}, "largest_force_ev_per_angstrom": 0.03, "relaxed_positions_of_atoms_that_moved_over_0.15_angstrom": {"N112": [7.35, 2.09, 5.32]}}, {"charge": "−1", "unpaired_electrons": 0, "lowest_of_the_charges_tried_at_fermi_levels": "above 1.71 eV", "formation_energy_in_hse06_ev": 6.6, "formation_energy_in_r2scan_ev": 6.01, "correction_included_in_hse06_ev": 0.13, "bonds_of_the_added_N": "Al at 1.78, Al at 1.79, Al at 1.83 Å", "unpaired_electrons_tried_in_either_method": [0], "starts": {"HSE06": 1, "r²SCAN": 9}, "largest_force_ev_per_angstrom": 0.035, "relaxed_positions_of_atoms_that_moved_over_0.15_angstrom": {"Al2": [7.05, 2.88, 0.85], "Al12": [6.75, 3.04, 4.16], "Al20": [3.01, 3.88, 10.72], "Al39": [9.34, 2.01, 5.2], "Al41": [5.73, 4.02, 9.54], "N50": [5.44, 3.78, 1.08], "N51": [2.82, 3.96, 1.88], "N61": [6.24, 5.67, 10.35], "O84": [-0.08, 3.66, 2.52], "O93": [7.7, 3.0, 2.65], "O94": [8.49, 4.13, 0.6]}}]}